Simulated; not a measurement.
{"formula": "Ir0.746Au0.254", "space_group": "Fm-3m", "property": "random alloy", "of": {"alloy": "Ir1-xAux", "x": 0.254}, "method": {"name": "r²SCAN on a special quasirandom cell of 63 atoms, at 0 K and without the entropy of mixing", "program": "The DFT code, and icet 4.0 for the arrangement", "known_error": "In our tests on six alloys of two metals, the mixing energy missed the measured or fitted one by 17 meV per atom on average, and by 48 in Cu–Au."}, "notes": ["Neither end member was found to have moments, and the cell was calculated without spin.", "The distances are means over each shared site's 12 nearest atoms.", "The formation energy is relative to fcc Ir and fcc Au.", "Our list of phases has no other structure of this formula, so none was compared."], "structure": {"cell": {"a": 3.913}, "sites": [[{"Ir": 0.746, "Au": 0.254}, "4a", 0, 0, 0]], "relaxed_in": "r²SCAN", "starting_structure": "one between the relaxed Ir and Au, both begun in the structure of Ir, which is a measured one from the Crystallography Open Database"}, "values": {"mixing_energy_meV_per_atom": 272.8, "interaction_parameter_eV_per_shared_site": 1.44, "formation_energy_eV_per_atom": 0.273, "density_g_per_cm3": 21.44, "volume_Å3_per_atom": 14.98, "volume_above_vegards_law_percent": -0.2, "mean_nearest_neighbour_distances_Å": {"Ir–Ir": 2.74, "Ir–Au": 2.81, "Au–Au": 2.79}}, "ground_state": {"method": "r²SCAN", "program": "dft", "energy_above_hull_meV_per_atom": 273}, "notes_on_the_results": {"notes": ["The mixing energy takes the end members on their usual meshes, and would be 274.1 meV per atom with them on the cell's own k-points. In our tests on small cells of metals, the k-points left errors of up to 4 meV per atom in the mixing energy.", "The structure is the supercell's average, in Ir's symmetry, and the atoms lie up to 0.15 Å from its sites. A learned potential took the relaxation's first steps, and DFT finished it."]}, "run_times": {"this_property": ["r²SCAN single point, 11 runs: from 1 s (1 atom, 16×16×16 k-mesh, light settings) to 27 s (1 atom, 7,560 k-points) on 4 vCPUs (AMD EPYC), summing to 71 s.", "r²SCAN single point (63 atoms, 120 k-points): 48 min on 16 vCPUs (Intel Xeon).", "r²SCAN relaxation, 6 runs (1 atom): from 4 s (18×18×18 k-mesh, 5 steps) to 10 s (23×23×23 k-mesh, 4 steps) on 4 vCPUs (AMD EPYC), summing to 35 s.", "r²SCAN relaxation (63 atoms, 48 k-points, 7 steps): 54 min on 16 vCPUs (AMD EPYC).", "r²SCAN single point with band energies, 2 runs (1 atom, 14×14×14 k-mesh): 2 s (bands at 413 k-points) and 2 s (bands at 332 k-points) on 4 vCPUs.", "r²SCAN single point with density of states (1 atom, 21×21×21 k-mesh): 2 s on 4 vCPUs (AMD EPYC).", "r²SCAN+SOC single point with density of states (1 atom, 21×21×21 k-mesh): 8 s on 4 vCPUs (AMD EPYC).", "The learned potential PET-MAD, first guess at the structure, which DFT may not use (1 atom): 13 s on 4 vCPUs (AMD EPYC).", "The learned potential PET-MAD, relaxations of the shaken end members, with the choice of their supercell (63 atoms): 47 s on 4 vCPUs (AMD EPYC).", "icet and the learned potential PET-MAD, search for a special quasirandom structure, and its relaxation to start DFT from (63 atoms): 43 s on 4 vCPUs (AMD EPYC).", "Together these used 27 vCPU-hours.", "Of these, the runs added for a random alloy's supercell used 27 vCPU-hours.", "Its runs, timed or not, include those on its pure end members."]}}